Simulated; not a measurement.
{"formula": "CuNiF2", "space_group": "R-3m", "property": "optical response and colour of a metal", "method": {"name": "r²SCAN+U+rVV10 (U = 2.4 eV on Ni)", "program": "dft", "known_error": "In our tests on 21 metals, its reflectance near 633 nm missed the measured one by 4 percentage points in the median, but by 19 to 28 in copper, TiN and AuAl₂, and in an earlier test by 38 in VN."}, "notes": ["The spectrum is that of independent particles, without local fields or spin–orbit coupling. The free electrons' damping isn't calculated, but taken as 0.1 eV. The transitions between bands are smeared by 0.1 eV, and their lifetimes, which would smooth peaks and dips, are left out.", "A reflectance is a flat surface's at normal incidence, and the colour is that of its mirror reflection in daylight. They and ε are means over polarisations. The film is free-standing and has that mean ε, and the sunlight is AM1.5G. The sphere is far smaller than the wavelength, and a value for a range is a mean over photon energy. The dip is the lowest clear local minimum from 390 to 750 nm, and its place is only rough.", "The lowest plasmon is taken as the first energy at which ε₁ rises through zero with an ε₂ under 2, or under 5 if that zero is sharp. The strongest peak of energy loss can lie far higher.", "The remaining notes are on the crystal's structure and ground state.", "r²SCAN+U+rVV10 can choose the wrong magnetic order, or give one to a crystal that really has none."], "caution": "The crystal's structure or ground state is in some doubt; see the notes after the results.", "structure": {"cell": {"a": 2.858, "c": 23.478}, "sites": [["Cu", "3a", 0, 0, 0], ["Ni", "3b", 0, 0, 0.5], ["F", "6c", 0, 0, 0.1203]], "relaxed_in": "r²SCAN+U+rVV10 (U = 2.4 eV on Ni)", "starting_structure": "a calculated one from the Alexandria database"}, "values": {"unscreened_plasma_energy_of_free_electrons_eV": 3.81, "least_unscreened_plasma_energy_over_polarisations_eV": 0.16, "polarisation_of_plasmon_and_onset": "across c", "lowest_plasmon_eV": 3.83, "interband_onset_eV": 0.76, "width_of_clear_window_above_plasmon_eV": 1.74, "reflectance_percent": {"450 nm": 34, "550 nm": 31, "633 nm": 34, "650 nm": 35}, "permittivity_at_633_nm": {"ε1": -1.1, "ε2": 3.5}, "dip_in_reflectance": {"wavelength_nm": 490, "reflectance_percent": 29}, "interband_ε2": {"0.5 eV": 0.01, "0.75 eV": 1.0, "1 eV": 2.8, "1.25 eV": 2.9, "1.5 eV": 2.9, "2 eV": 3.2, "3 eV": 1.7, "5 eV": 1.1}, "plasmonic_quality_−ε1/ε2_at_633_nm": 0.3, "colour_CIELAB": {"L*": 63, "a*": 5, "b*": -1, "C*": 5}, "sunlight_absorbed_by_an_opaque_piece_percent": 56, "daylight_through_a_10_nm_film_percent": 73, "width_of_hyperbolic_range_eV": 1.31, "absorption_of_a_small_sphere_in_water_um2_per_um3": {"400 to 700 nm": 44, "700 to 1350 nm": 16}, "mean_interband_ε2_from_800_to_2500_nm": 2.1}, "ground_state": {"method": "r²SCAN+U+rVV10", "program": "dft", "energy_above_hull_meV_per_atom": 529, "magnetic_order": "ferromagnetic", "kind_of_order_is_decided_in_this_method": false}, "notes_on_the_results": {"notes": ["The free electrons' plasma energy is 3.81 eV (4.7 across c and 0.2 along c). The plasmon is given for light polarised across c, where the crystal conducts best. With the transitions between bands, the lowest plasmon lies at 3.83 eV, where that polarisation's ε₁ rises through zero and ε₂, with the free electrons' part, is 0.90. By axis, the lowest plasmons are: 3.83 eV across c and none under 8 eV along c.", "Up to 8 eV, the mean ε₂ of the transitions between bands has local peaks of 4.0 at 1.8 eV and 1.7 at 5.8 eV. For light polarised across c, the ε₂ of the transitions between bands first reaches 1 at 0.76 eV. It stays under 1 from the plasmon up to 5.57 eV, which is a clear window of 1.74 eV.", "At 633 nm, by axis, ε is −2.6 + 4.4i across c and 1.9 + 1.7i along c. Depending on the polarisation, it reflects 46% across c and 9% along c, a contrast of 37 points.", "Between 0.5 and 5 eV, a small sphere of it in water absorbs with its most prominent peak at 2.88 eV, where its cross-section for each volume is 63 μm² per μm³ and ε is −2.0 + 2.4i for the polarisation that absorbs most. The sphere's plasmon needs ε₁ near −3.5 and a small ε₂.", "From 0.3 eV, the lowest energy that is looked at, to 1.61 eV the crystal is hyperbolic: ε₁ is negative for one polarisation and positive for another, and in both larger in size than ε₂. The loss matters least at 0.68 eV, where ε is −39 + 7.0i across c and 5.8 + 0.74i along c. Its upper end is set by the negative ε₁, and just beyond it ε is −4.1 + 4.1i across c.", "r²SCAN+U+rVV10 puts the filled d bands of Cu too high, so any transitions from them begin too low, in a true metal by some tenths of an eV. These are the figures of the magnetic order that is given, and can change much with that order. The plasma energy and colour can be far off if the moments are false.", "The remaining notes are on the crystal's structure and ground state.", "The magnetic order is undecided, since the lowest states are too close to rank with confidence.", "The crystal comes out as a metal with its U, which suits insulators: a U favours moments, and an order of charges or orbitals that would open a gap can be missed."]}, "run_times": {"this_property": ["r²SCAN+U+rVV10 single point with independent-particle optics (4 atoms, 6,272 k-points, 50 bands, k·p interpolation between the k-points, spin-polarised): 52 s on 16 vCPUs (Intel Xeon)."]}}